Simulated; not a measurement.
{"formula": "Pb5(PO4)3Br", "space_group": "P6_3/m", "property": "relaxed structure and formation energy", "method": {"name": "r²SCAN", "program": "dft", "known_error": "On oxides and halides in our tests, it missed measured formation enthalpies by 0.07 eV per atom and volumes by 1% on average. Its competing phases and elements may have used any of our builds. Put on one zero, their energies agreed within 0.13 meV per atom in nine of ten, but about one magnetic run in fifty ended in another state."}, "notes": ["A learned potential took the relaxation's first steps, and DFT finished it. No distortion of lower symmetry was looked for, except any that an order of spins or orbitals brings, so the crystal may be unstable against one.", "The values with spin–orbit coupling rest on a further run, with no atom moved. All the others leave it out. In our tests on four compounds of Pb, formation energies lay 0.12 eV per atom below measured enthalpies on average without the coupling, and 0.03 below with it.", "The hull is built from a list of measured and predicted phases of these elements, in the same method. Most of those were relaxed by a learned potential and then loosely by DFT, which in a few left the potential's cell as it was.", "Without spin–orbit coupling, which lowers free atoms of Tl, Pb, Bi and Po, the cohesive energy is too high.", "A label such as Pb1 counts that element's sites, in the structure's order.", "The relaxed crystal is itself among the listed phases, one from the Materials Project.", "The gap in r²SCAN is typically 20 to 30% too narrow, by our tests.", "With spin–orbit coupling a gap in r²SCAN is usually too narrow, so it needn't be nearer the real one than the gap without."], "caution": "Some of these results are doubtful; see the notes after them.", "values": {"formation_energy_eV_per_atom": -2.012, "energy_above_hull_meV_per_atom": 0, "cohesive_energy_eV_per_atom": 4.85, "band_gap_eV": 3.71, "gap_is_direct": false, "least_direct_gap_eV": 3.96, "density_g_per_cm3": 7.13, "volume_Å3_per_atom": 15.54, "magnetic_order": "none", "formation_energy_with_spin_orbit_eV_per_atom": -1.926, "band_gap_with_spin_orbit_eV": 3.28, "least_direct_gap_with_spin_orbit_eV": 3.53, "dimensions_of_bonding": 3, "is_polar": false, "nearest_neighbours_Å": {"P–O": 1.53, "Pb–O": 2.37, "Pb–Br": 3.2}, "neighbours": {"Pb1": "9 O (3 at 2.62, 3 at 2.63 and 3 at 2.88 Å)", "Pb2": "5 O (1 at 2.37, 2 at 2.62 and 2 at 2.65 Å) and 2 Br at 3.20 Å [1 more O at 3.26 Å]", "P": "4 O (1 at 1.53, 2 at 1.55 and 1 at 1.57 Å)", "O1": "1 P at 1.53 Å and 2 Pb at 2.62 Å", "O2 and O3": "1 P at 1.55 to 1.57 Å and 3 Pb at 2.37 to 2.88 Å", "Br": "6 Pb at 3.20 Å"}, "shortest_distances_of_other_pairs_Å": {"Pb–P": 3.21, "Pb–Pb": 3.57}, "lowest_mixture_of_other_formulas": [{"formula": "Pb3(PO4)2", "space_group": "C2/c", "share_of_atoms": 0.619, "formation_energy_eV_per_atom": -2.068, "structure_is_from": "the Materials Project"}, {"formula": "Pb2(PO4)Br", "space_group": "P2_1/c", "share_of_atoms": 0.381, "formation_energy_eV_per_atom": -1.903, "structure_is_by_analogy": true}], "energy_above_that_mixture_meV_per_atom": -7}, "structure": {"cell": {"a": 10.145, "c": 7.323}, "sites": [["Pb", "4f", "1/3", "2/3", 0.0063], ["Pb", "6h", 0.265, 0.0129, 0.25], ["P", "6h", 0.4139, 0.3765, 0.25], ["O", "6h", 0.1345, 0.6465, 0.25], ["O", "6h", 0.5335, 0.1261, 0.25], ["O", "12i", 0.0919, 0.3643, 0.5798], ["Br", "2b", 0, 0, 0]], "relaxed_in": "r²SCAN", "before_relaxation": {"source": "a calculated one from the Materials Cloud three-dimensional crystals database, as copied in the data set Massive Atomic Diversity", "space_group": "P6_3/m", "cell": {"a": 10.093, "c": 7.287}, "sites": [["Pb", "4f", "1/3", "2/3", 0.005], ["Pb", "6h", 0.2613, 0.0099, 0.25], ["P", "6h", 0.4116, 0.375, 0.25], ["O", "6h", 0.1383, 0.6531, 0.25], ["O", "6h", 0.5319, 0.1242, 0.25], ["O", "12i", 0.0933, 0.3627, 0.5777], ["Br", "2b", 0, 0, 0]]}}, "notes_on_the_results": {"notes": ["Through its 9 O, Pb1 shares faces with 2 Pb, edges with 3 Pb and 3 P, and corners with 3 Pb and 3 P. Through its 5 O and 2 Br, Pb2 shares edges with 8 Pb and 1 P, and corners with 4 Pb and 3 P. Through its 4 O, P shares edges with 3 Pb, and corners with 5 Pb.", "The formation energy is relative to fcc Pb, black P (measured enthalpies usually start from red P or else from white P, which lies higher), O₂ molecules and solid Br₂.", "No other structure of this formula was found to lie lower.", "No moments survive from a start with parallel spins.", "The band gap is indirect, from a point near k = (0, 0, 0.39) to Γ. The least direct gap lies at a point near k = (0, 0, 0.11). Here k is in the reciprocal axes of the conventional cell.", "Its band edges weren't searched for again with spin–orbit coupling, so its gap with that may be too wide."]}, "run_times": {"relaxation_and_ground_state": ["The learned potential PET-MAD, first guess at the structure, which DFT may not use (42 atoms): 13 s on 4 vCPUs (AMD EPYC).", "r²SCAN single point (42 atoms, 36 k-points, spin-polarised): 17 s on 16 vCPUs (AMD EPYC).", "r²SCAN single point (42 atoms, 12 k-points): 15 s on 4 vCPUs (AMD EPYC).", "r²SCAN relaxation, 2 runs (42 atoms): 16 s (80 k-points, 2 steps) and 33 s (36 k-points, 7 steps) on 16 vCPUs (AMD EPYC).", "r²SCAN single point with band energies, 2 runs (42 atoms, 36 k-points): 17 s (bands at 15 k-points) and 20 s (bands at 29 k-points) on 16 vCPUs (AMD EPYC).", "r²SCAN+SOC single point with band energies (42 atoms, 12 k-points, bands at 12 k-points): 35 s on 16 vCPUs (AMD EPYC).", "Together these used 39 vCPU-minutes."]}}